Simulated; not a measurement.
{"formula": "Ti5Pt4Zn", "space_group": "P4/mmm", "property": "a calculation that gave no result", "of": {"calculation": "magnetocrystalline anisotropy", "settings": {"functional": "r2SCAN", "self-consistent": false}}, "method": {"name": "magnetocrystalline anisotropy, for the crystal as relaxed in r²SCAN", "program": "dft"}, "notes": ["The remaining notes are on the crystal's structure and ground state.", "r²SCAN can give a metal moments that are too large, or that the real one lacks, and can choose the wrong order."], "caution": "The crystal's structure or ground state is in some doubt; see the notes after the results.", "structure": {"cell": {"a": 2.819, "c": 19.363}, "sites": [["Ti", "1a", 0, 0, 0], ["Ti", "2g", 0, 0, 0.2001], ["Ti", "2g", 0, 0, 0.3992], ["Pt", "2h", 0.5, 0.5, 0.0998], ["Pt", "2h", 0.5, 0.5, 0.2998], ["Zn", "1d", 0.5, 0.5, 0.5]], "relaxed_in": "r²SCAN", "starting_structure": "a calculated one from the Alexandria database"}, "ground_state": {"method": "r²SCAN", "program": "dft", "energy_above_hull_meV_per_atom": 46, "magnetic_order": "antiferromagnetic", "kind_of_order_is_decided_in_this_method": false}, "notes_on_the_results": {"notes": ["The anisotropy is not settled, since the spins' response to spin–orbit coupling could not be solved.", "The remaining notes are on the crystal's structure and ground state.", "The magnetic order is undecided, since the lowest states are too close to rank with confidence."]}, "run_times": {"this_calculation": ["r²SCAN single point with force-theorem magnetic anisotropy, stopped by an error (20 atoms, 169 k-points, spin-polarised): 59 s on 16 vCPUs (AMD EPYC)."]}}